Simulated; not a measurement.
{"formula": "Ba2PtH6", "space_group": "Cmce", "property": "quasiparticle band gap", "method": {"name": "G₀W₀ from r²SCAN, without phonons or spin–orbit coupling, but for the values that name the coupling", "program": "dft", "known_error": "In our tests on nine compounds of Fe, Co, Ni, Ru or Pt without moments, whose gaps are under 3 eV, G₀W₀ from r²SCAN missed the measured gap by 0.25 eV on average, and was usually too wide."}, "notes": ["For the gap with spin–orbit coupling, each band edge is moved as the coupling moves it in r²SCAN.", "Excitons absorb light below this gap: by some tens of meV in a covalent semiconductor, by up to several tenths of an eV in an oxide, and by 1 to 4 eV where molecular ions or separate groups, such as NO₂⁻ or VO₄³⁻, hold them.", "The DFT code gives the quasiparticle levels, and our own scripts extrapolate them in plane waves and k-points and interpolate them onto a denser mesh of k-points.", "Coordinates of k are in the reciprocal axes of the conventional cell."], "values": {"band_gap_eV": 3.04, "gap_type": "indirect, but nearly direct", "valence_top_at": "near k = (0.05, 0.29, 0.22)", "conduction_bottom_at": "near k = (1, 0, 0.43)", "least_direct_gap_eV": 3.07, "least_direct_gap_at": "near k = (1, 0, 0.45)", "numerical_error_eV": 0.08, "quasiparticle_weight_at_valence_top": 0.76, "quasiparticle_weight_at_conduction_bottom": 0.8, "gap_between_the_same_states_in_r²SCAN_eV": 2.11, "gap_between_the_same_states_with_bare_exchange_eV": 8.5, "band_gap_with_spin_orbit_eV": 2.95, "valence_top_with_spin_orbit_at": "near k = (0, 0.55, 0)", "least_direct_gap_with_spin_orbit_eV": 2.97}, "structure": {"cell": {"a": 14.505, "b": 5.991, "c": 5.992}, "sites": [["Ba", "8d", 0.3584, 0, 0], ["Pt", "4a", 0, 0, 0], ["H", "8d", 0.114, 0, 0], ["H", "8e", 0.25, 0.2502, 0.25], ["H", "8f", 0, 0.1965, 0.1965]], "relaxed_in": "r²SCAN", "starting_structure": "a calculated one from the Materials Project"}, "ground_state": {"method": "r²SCAN", "program": "dft", "energy_above_hull_meV_per_atom": 0, "band_gap_eV": 2.1, "band_gap_with_spin_orbit_eV": 2.02, "magnetic_order": "none"}, "notes_on_the_results": {"notes": ["Other k-points, in another valley or along a flat band, lie so near an edge in energy that whether the gap is direct is too close to tell. Taken at face value, the valence band is 0.01 eV lower at a point near k = (0, 0.56, 0) than at a point near k = (0.05, 0.29, 0.22), and the conduction band is 0.02 eV higher at a point near k = (0, 0.44, 0) than at a point near k = (1, 0, 0.43).", "On 96 k-points, with the screening and the empty bands cut off at 100 eV, G₀W₀'s gap is an unconverged 2.86 eV. Extrapolating the mesh, from 27 and 96 points, changes that by −0.02 eV. Extrapolating the basis, by runs with harder PAW files and cutoffs of up to 260 eV on a coarser mesh, and by a remainder that is fitted to higher cutoffs in small cells, changes it by +0.20 eV. An edge lies between the mesh's points, where the correction is interpolated. The numerical error is about ±0.08 eV, mostly from the basis."]}, "run_times": {"this_property": ["G₀W₀@r²SCAN quasiparticle energies with their ground state, 4 runs (18 atoms): from 14 s (4 k-points, 635 bands, 100 eV screening cutoff) to 51 s (4 k-points, 1,297 bands, 165 eV screening cutoff) on 4 vCPUs (AMD EPYC), summing to 1.9 min.", "G₀W₀@r²SCAN quasiparticle energies with their ground state, 2 runs (18 atoms): 13 s (3×3×3 k-mesh, 635 bands, 100 eV screening cutoff) and 46 s (4 k-points, 2,522 bands, 260 eV screening cutoff) on 16 vCPUs (AMD EPYC).", "G₀W₀@r²SCAN quasiparticle energies with their ground state (18 atoms, 96 k-points, 635 bands, 100 eV screening cutoff): 55 s on 60 vCPUs (Intel Xeon).", "r²SCAN single point with band energies, 3 runs (18 atoms, 36 k-points): from 7 s (bands at 3 k-points) to 10 s (bands at 21 k-points) on 4 vCPUs, summing to 25 s.", "r²SCAN+SOC single point with band energies (18 atoms, 36 k-points, with a search for the band edges over many further k-points): 10 s on 16 vCPUs (AMD EPYC).", "Together these used 83 vCPU-minutes."]}}